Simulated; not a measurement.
{"title": "SiH₃(g) + H* → SiH₄(g), at a surface C atom on H-covered diamond(001)-2×1", "sort": "abstraction by a radical", "process": "epitaxy on diamond from the vapour, or its doping, pretreatment or contamination", "equation": "SiH₃(g) + H* → SiH₄(g)", "surface": "H-covered diamond(001)-2×1: rows of dimers, eight to a cell. Each dangling bond bears H. The site is a surface C atom. In the equation, * marks a group on the surface.", "molecules": ["the silyl radical"], "series": [{"series": "abstraction by a radical, as the crystal changes (reaction: SiH₃(g) + H* → SiH₄(g); face: (001)-2×1; cover of the other sites: H)", "what_changes": "the crystal", "here": "diamond, at a surface C atom"}, {"series": "abstraction by a radical, as the reaction changes (crystal: diamond; face: (001)-2×1; cover of the other sites: H; at a surface C atom)", "what_changes": "the reaction", "here": "SiH₃(g) + H* → SiH₄(g)"}, {"series": "abstraction by a radical, as the face changes (reaction: SiH₃(g) + H* → SiH₄(g); crystal: diamond; cover of the other sites: H; at a surface C atom)", "what_changes": "the face", "here": "(001)-2×1"}], "method": {"slab": "The slab has 7 atomic layers, and was built at the bulk's r²SCAN+rVV10 lattice constants. Its lowest two layers are held, as is the underside's ending of H on dimers. The top's reconstruction and cover were chosen, and weren't tested against others. For this record DFT relaxed all but the 48 held atoms of the slab's 144 (C₁₁₂H₃₂), in a periodic cell of 10.06 by 10.06 Å at 90° (1.01 nm²) that is 25 Å high.", "dft": "Plane-wave PAW DFT in our DFT code, with a cutoff of 510 eV (around which the plane waves fade out), a 2×2 mesh of k-points shifted from Γ by 0.5 and 0.5 of a step, Gaussian smearing of 0.02 eV and a dipole correction. Each gas is one molecule in a box, at the same cutoff. Structures were converged on r²SCAN+rVV10's own forces, to 0.03 eV/Å unless a doubt says otherwise, by our optimiser, in which a learned potential only chooses the next point. Each energy is then a single point with a search for lower electronic states, magnetic ones included. The values in HSE06-D3(BJ), rev-vdW-DF2, RPBE and ωB97M-V are such single points on r²SCAN+rVV10's structures, and not those methods' own minima or saddles. RPBE has no dispersion term, so can put a state that dispersion binds, as it does a large adsorbed molecule, far too high.", "search": "Paths were searched with the potential PET-MAD (PET-MAD-S 1.6, learned from r²SCAN without spin), with D3(BJ) added. From 1 choice of reacting atoms it relaxed 109 poses with the bonds half made, tried to climb from 15 of them to saddles, and drove the bonds from 10 other starts, and found 10 paths, repeats included. 2 of the lowest paths were then tried in DFT. The record gives one that runs downhill from the gas if there is one, and otherwise the lowest, preferring those without side reactions. Each saddle has a negative curvature in DFT, and was followed down on both sides. A lower path, or another reaction altogether, may exist. Any barrier between the gas and the path's start wasn't searched for in DFT.", "clusters": "A value “on a cluster” is the slab's in ωB97M-V, plus the named method's less ωB97M-V's on C4H13Si, which is cut from each structure around the reacting atoms, with H on its 8 cut bonds. A gas is its own cluster. Those runs are our DFT code's, all-electron and scalar-relativistic, with the functionals in x2c-TZVPPall with added diffuse functions, and with no counterpoise correction. CCSD(T) is on restricted Hartree–Fock orbitals, with a frozen core and frozen natural orbitals, in x2c-TZVPPall, and MP2 adds the step to x2c-QZVPPall with diffuse functions, without extrapolating. Whatever the cluster leaves out, such as most of a molecule's binding by dispersion, stays the hybrid's. As a test of the cut, the change from r²SCAN+rVV10 to ωB97M-V in the barrier differs by 0.02 eV between cluster and slab, or 2% of that value.", "zero_point_terms": "They are harmonic, from the vibrations of 10 atoms at and around the reacting bonds, with all the others held. Each is for r²SCAN+rVV10's own states, and needn't suit a method whose value is between others.", "warnings": "The optimiser's points go through the program's interface for dynamics, which can warn of a trajectory's energy whenever the search jumps to an unrelated structure. A real change of electronic state at a given structure shows against its single point, and is then listed as a doubt."}, "known_errors": ["This sort of step missed our check against measurements. Against 3 measured activation energies for an H atom to take hydrogen from silicon or diamond, with zero-point terms added and the lowest of our mechanisms for each, r²SCAN+rVV10 was off by 0.15 eV on average (131% of their mean size), and too low in each. Most of that error is diamond's, as silicon has almost no barrier.", "In 94 random steps of this kind, a second search with two to four times the tries found a path more than 0.1 eV lower, or one with no barrier, in 6, where barriers averaged 1.0 eV. Six slower ones hadn't ended, and neither search can find a mechanism that wasn't among its routes.", "On our structures, mostly of non-metals, VASP's single points repeated 133 of r²SCAN+rVV10's barriers to 0.008 eV on average (1% of their mean size), and 159 reaction energies to 0.012 eV (1%). A finer k-mesh moved such values by under 0.01 eV on average (under 1%), and by 0.17 eV at most.", "Energies are electronic ones, extrapolated to no smearing, with no zero-point, thermal or entropy terms and no spin–orbit coupling. They hold for this slab and coverage, and the slab's size wasn't varied for this case."], "reacting_bonds": {"site_and_mechanism": "the radical bonds to the H atom", "bonds_to_form": ["Si145–H143"], "bonds_to_break": ["C6–H143"]}, "outcome": "One saddle was found on the path. The path's largest rise is from the path's start to the products apart.", "values": [{"quantity": "barrier", "definition": "The energy of the saddle less that of the path's start.", "eV": {"r²SCAN+rVV10": 0.7, "CCSD(T) on a cluster": 0.9, "HSE06-D3(BJ)": 0.77, "rev-vdW-DF2": 0.69, "RPBE": 0.79, "ωB97M-V": 0.85}, "agreement": "The slab's 4 methods with dispersion span 0.16 eV, or 23% of r²SCAN+rVV10's value.", "zero_point_term_to_add_eV": {"r²SCAN+rVV10": -0.15}}, {"quantity": "saddle's energy from the gas", "definition": "The energy of the saddle less that of the reactants apart. It's negative where the saddle lies below the gas's level.", "eV": {"r²SCAN+rVV10": 0.53, "CCSD(T) on a cluster": 0.71, "HSE06-D3(BJ)": 0.55, "rev-vdW-DF2": 0.52, "RPBE": 0.87, "ωB97M-V": 0.66}, "agreement": "The slab's 4 methods with dispersion agree on the sign, and span 0.14 eV, or 26% of r²SCAN+rVV10's value. RPBE, without dispersion, has the same sign as r²SCAN+rVV10.", "zero_point_term_to_add_eV": {"r²SCAN+rVV10": -0.12}}, {"quantity": "reverse barrier", "definition": "The energy of the saddle less that of the path's end.", "eV": {"r²SCAN+rVV10": 0.17, "CCSD(T) on a cluster": 0.3, "HSE06-D3(BJ)": 0.17, "rev-vdW-DF2": 0.1, "RPBE": 0.19, "ωB97M-V": 0.3}, "agreement": "The slab's 4 methods with dispersion span 0.20 eV, or 118% of r²SCAN+rVV10's value.", "zero_point_term_to_add_eV": {"r²SCAN+rVV10": -0.09}}, {"quantity": "largest rise", "definition": "Each method's own largest rise from one state to a later one, between the reactants and the products, among the states that it calculated. In r²SCAN+rVV10 it's from the path's start to the products apart.", "eV": {"r²SCAN+rVV10": 0.76, "CCSD(T) on a cluster": 0.9, "HSE06-D3(BJ)": 0.88, "rev-vdW-DF2": 0.81, "RPBE": 0.87, "ωB97M-V": 0.85}, "agreement": "The slab's 4 methods with dispersion span 0.12 eV, or 16% of r²SCAN+rVV10's value.", "zero_point_term_to_add_eV": {"r²SCAN+rVV10": -0.09}}, {"quantity": "adsorption energy", "definition": "The energy of the path's start less that of the reactants apart. It's negative where the gas binds, before it reacts. Only places near the reacting sites were searched.", "eV": {"r²SCAN+rVV10": -0.18, "CCSD(T) on a cluster": -0.19, "HSE06-D3(BJ)": -0.22, "rev-vdW-DF2": -0.17, "RPBE": 0.07, "ωB97M-V": -0.19}, "agreement": "The slab's 4 methods with dispersion agree on the sign, and span 0.05 eV, or 28% of r²SCAN+rVV10's value. RPBE, without dispersion, has the opposite sign to r²SCAN+rVV10.", "zero_point_term_to_add_eV": {"r²SCAN+rVV10": 0.03}}, {"quantity": "reaction energy", "definition": "The energy of the products apart less that of the reactants apart. It's negative where the step releases energy. The surface after was relaxed from this path's end, and may not be in its lowest form.", "eV": {"r²SCAN+rVV10": 0.58, "CCSD(T) on a cluster": 0.68, "HSE06-D3(BJ)": 0.65, "rev-vdW-DF2": 0.64, "RPBE": 0.55, "ωB97M-V": 0.64}, "agreement": "The slab's 4 methods with dispersion agree on the sign, and span 0.07 eV, or 12% of r²SCAN+rVV10's value. RPBE, without dispersion, has the same sign as r²SCAN+rVV10.", "zero_point_term_to_add_eV": {"r²SCAN+rVV10": -0.07}}, {"quantity": "reaction energy before anything leaves", "definition": "The energy of the path's end less that of the reactants apart.", "eV": {"r²SCAN+rVV10": 0.35, "CCSD(T) on a cluster": 0.41, "HSE06-D3(BJ)": 0.38, "rev-vdW-DF2": 0.42, "RPBE": 0.67, "ωB97M-V": 0.36}, "agreement": "The slab's 4 methods with dispersion agree on the sign, and span 0.07 eV, or 20% of r²SCAN+rVV10's value. RPBE, without dispersion, has the same sign as r²SCAN+rVV10.", "zero_point_term_to_add_eV": {"r²SCAN+rVV10": -0.03}}, {"quantity": "desorption energy of what leaves", "definition": "The energy of the products apart less that of the path's end. It includes the surface's relaxation afterwards, and no barrier to it was searched for.", "eV": {"r²SCAN+rVV10": 0.23, "CCSD(T) on a cluster": 0.27, "HSE06-D3(BJ)": 0.27, "rev-vdW-DF2": 0.22, "RPBE": -0.12, "ωB97M-V": 0.29}, "agreement": "The slab's 4 methods with dispersion agree on the sign, and span 0.07 eV, or 30% of r²SCAN+rVV10's value. RPBE, without dispersion, has the opposite sign to r²SCAN+rVV10.", "zero_point_term_to_add_eV": {"r²SCAN+rVV10": -0.03}}], "rate_constants": {"about": "log₁₀ of rates in s⁻¹ over one saddle at one site, by harmonic transition-state theory. Each takes its method's energies, and r²SCAN+rVV10's quantum vibrations of the atoms that the zero-point terms cover, with those under 50 cm⁻¹ raised to that. The spread is that of the methods with dispersion. It isn't the whole error, since tunnelling, other paths, anharmonic motion and the other atoms' entropy are left out. None is given where a barrier is too low for the theory, or from a molecule that the method binds by under 3kT. They haven't been checked against measurements, and aren't rates of growth or etching.", "tables": [{"of": "From the gas over the saddle. It's for a free site and an ideal gas at 1 Torr, and holds while adsorbed molecules mostly desorb again. None is given where they would mostly fill the site.", "rates": [{"celsius": 700, "log10_per_second": {"r²SCAN+rVV10": 1.5, "CCSD(T) on a cluster": 0.6, "HSE06-D3(BJ)": 1.4, "rev-vdW-DF2": 1.6, "RPBE": -0.2, "ωB97M-V": 0.8}, "spread_in_decades": 1.0}, {"celsius": 900, "log10_per_second": {"r²SCAN+rVV10": 2.1, "CCSD(T) on a cluster": 1.3, "HSE06-D3(BJ)": 2.0, "rev-vdW-DF2": 2.1, "RPBE": 0.6, "ωB97M-V": 1.5}, "spread_in_decades": 0.8}, {"celsius": 1100, "log10_per_second": {"r²SCAN+rVV10": 2.5, "CCSD(T) on a cluster": 1.8, "HSE06-D3(BJ)": 2.4, "rev-vdW-DF2": 2.5, "RPBE": 1.2, "ωB97M-V": 2.0}, "spread_in_decades": 0.7}]}]}, "notes": ["Where two minima follow each other on the path, the saddle between them wasn't located. They can differ in conformation or in bonding."], "states": {"about": "All of these are r²SCAN+rVV10's, unless a key names another method. An atom's number is its place in the cell, and a bonded neighbour is any atom within about 1.3 times the sum of the covalent radii, which at a saddle can be a mere contact. Energies count from the surface before the step, with any arriving gas far away. An imaginary wavenumber is from DFT's curvature along a direction that the optimiser's model gave, so its size is a lower limit. Stiff vibrations are the harmonic ones above 1300 cm⁻¹, of the atoms around the reacting bonds alone. Atoms' moments are Hirshfeld's. A slab's gap and edges are those of the whole thin slab at its k-points, surface states and underside included, so they aren't the material's own. Those points omit Γ, so they can overstate even the slab's gap, and serve only to compare states. Where a molecule has no bound empty level, its LUMO is a state of its box. The dipole is the whole cell's, and is positive where its positive end is on top.", "in_order": [{"state": "the surface before the step", "is": "a minimum", "lengths_Å": {"C6–H143": 1.09}, "stiff_vibrations_per_cm": [3020, 3033], "bonded_neighbours_Å": {"C6": "H143 1.09, C26 1.54, C22 1.54, C7 1.63", "H143": "C6 1.09"}, "bader_charges_e": {"C6": 0.01, "H143": -0.03}, "gap_eV": {"r²SCAN+rVV10": 4.43, "HSE06-D3(BJ)": 4.77}, "band_edges_from_the_vacuum_eV": {"r²SCAN+rVV10": {"highest_filled": -4.69, "lowest_empty": -0.27}, "HSE06-D3(BJ)": {"highest_filled": -5.15, "lowest_empty": -0.38}}, "dipole_e_Å": 0.1}, {"state": "the arriving gas", "is": "a molecule of SiH₃", "stiff_vibrations_per_cm": [2203, 2240, 2241], "bonded_neighbours_Å": {"Si145": "H148 1.48, H146 1.48, H147 1.48"}, "bader_charges_e": {"Si145": 2.07}, "moments_muB": {"molecule": 1.0, "Si145": 0.86}, "homo_lumo_gap_eV": {"r²SCAN+rVV10": 2.72, "HSE06-D3(BJ)": 3.07}}, {"state": "the path's start", "is": "a minimum", "energy_eV": -0.18, "lengths_Å": {"Si145–H143": 2.82, "C6–H143": 1.1}, "stiff_vibrations_per_cm": [2196, 2231, 2231, 3015, 3029], "bonded_neighbours_Å": {"C6": "H143 1.10, C22 1.54, C26 1.54, C7 1.63", "H143": "C6 1.10", "Si145": "H147 1.48, H148 1.48, H146 1.48"}, "bader_charges_e": {"C6": 0.01, "H143": -0.03, "Si145": 2.07, "sum over the atoms from the gas": 0.01}, "moments_muB": {"cell": 1.0, "Si145": 0.78}, "gap_eV": {"r²SCAN+rVV10": 1.7, "HSE06-D3(BJ)": 2.23}, "dipole_e_Å": 0.07}, {"state": "intermediate 1", "is": "a minimum", "energy_eV": -0.17, "lengths_Å": {"Si145–H143": 2.97, "C6–H143": 1.1}}, {"state": "the saddle", "is": "a saddle", "energy_eV": 0.53, "lengths_Å": {"Si145–H143": 1.6, "C6–H143": 1.65}, "angles_deg": {"C6–H143–Si145": 175}, "imaginary_wavenumber_per_cm": 447, "stiff_vibrations_per_cm": [2193, 2203, 2207, 3013], "bonded_neighbours_Å": {"C6": "C26 1.52, C22 1.52, C7 1.59", "H143": "Si145 1.60", "Si145": "H148 1.49, H146 1.49, H147 1.49, H143 1.60"}, "bader_charges_e": {"C6": -0.09, "H143": -0.51, "Si145": 2.58}, "moments_muB": {"cell": 1.0, "C6": 0.47, "Si145": 0.21}, "gap_eV": {"r²SCAN+rVV10": 1.92, "HSE06-D3(BJ)": 2.52}, "dipole_e_Å": -0.12}, {"state": "intermediate 2", "is": "a minimum", "energy_eV": 0.42, "lengths_Å": {"Si145–H143": 1.48, "C6–H143": 2.93}}, {"state": "the path's end", "is": "a minimum", "energy_eV": 0.35, "lengths_Å": {"Si145–H143": 1.48, "C6–H143": 3.35}, "stiff_vibrations_per_cm": [2217, 2239, 2245, 2248, 3031], "bonded_neighbours_Å": {"C6": "C26 1.51, C22 1.51, C7 1.59", "H143": "Si145 1.48", "Si145": "H148 1.48, H147 1.48, H143 1.48, H146 1.49"}, "bader_charges_e": {"C6": -0.1, "H143": -0.69, "Si145": 2.76}, "moments_muB": {"cell": 1.0, "C6": 0.62}, "gap_eV": {"r²SCAN+rVV10": 2.51, "HSE06-D3(BJ)": 3.27}, "dipole_e_Å": -0.03}, {"state": "the surface after the step", "is": "a minimum", "stiff_vibrations_per_cm": [3022], "bonded_neighbours_Å": {"C6": "C22 1.51, C26 1.51, C7 1.59"}, "bader_charges_e": {"C6": -0.09}, "moments_muB": {"cell": 1.0, "C6": 0.65}, "gap_eV": {"r²SCAN+rVV10": 2.67, "HSE06-D3(BJ)": 3.39}, "band_edges_from_the_vacuum_eV": {"r²SCAN+rVV10": {"highest_filled": -4.39, "lowest_empty": -1.72}, "HSE06-D3(BJ)": {"highest_filled": -4.82, "lowest_empty": -1.44}}, "dipole_e_Å": 0.03}, {"state": "the leaving gas", "is": "a molecule of SiH₄", "lengths_Å": {"Si145–H143": 1.48}, "stiff_vibrations_per_cm": [2237, 2241, 2241, 2242], "bonded_neighbours_Å": {"H143": "Si145 1.48", "Si145": "H143 1.48, H148 1.48, H147 1.48, H146 1.48"}, "bader_charges_e": {"H143": -0.69, "Si145": 2.77}, "homo_lumo_gap_eV": {"r²SCAN+rVV10": 8.81, "HSE06-D3(BJ)": 9.01}}]}, "structures": {"about": "Positions in Å of the reacting groups and the atoms that hold them, with the vacuum along +z. The slab is periodic in its plane, so two bonded atoms may be printed a cell apart. The minima and saddles are r²SCAN+rVV10's.", "the path's start": "C6 4.22 3.77 12.17; C7 5.84 3.77 12.18; C22 3.86 2.50 11.38; C26 3.86 5.05 11.38; H143 3.79 3.77 13.18; Si145 3.07 2.98 15.79; H146 2.53 2.59 17.11; H147 2.89 4.44 15.56; H148 4.49 2.58 15.64", "the saddle": "C6 4.24 3.77 12.11; C7 5.84 3.77 12.18; C22 3.85 2.50 11.39; C26 3.85 5.05 11.39; H143 3.70 3.77 13.68; Si145 3.31 3.80 15.22; H146 2.46 2.63 15.57; H147 2.55 5.04 15.54; H148 4.54 3.77 16.06", "the path's end": "C6 4.25 3.77 12.11; C7 5.84 3.77 12.18; C22 3.85 2.50 11.39; C26 3.85 5.04 11.39; H143 2.67 4.25 15.02; Si145 4.02 3.96 15.55; H146 3.96 3.96 17.03; H147 4.98 5.00 15.11; H148 4.48 2.63 15.09"}, "run_times": ["relaxations with the learned potential PET-MAD and D3(BJ) (144 atoms): 45 s on 8 vCPUs (AMD EPYC).", "search for the step's paths with the learned potential PET-MAD and D3(BJ) (148 atoms): 1,796 s on 16 vCPUs (AMD EPYC).", "r²SCAN+rVV10 relaxation in our DFT code, with the learned potential PET-MAD choosing the steps, 5 runs (143 to 148 atoms): 73 to 589 s each on 16 vCPUs (AMD EPYC, Intel Xeon).", "r²SCAN+rVV10 single point in our DFT code, with a search for lower electronic states, 10 runs (143 to 148 atoms): 121 to 696 s each on 16 vCPUs (AMD EPYC, AMD EPYC 9755, Intel Xeon, Intel Xeon 6975P-C).", "r²SCAN+rVV10 relaxation of a molecule in our DFT code, with the learned potential PET-MAD choosing the steps, 2 runs (4 to 5 atoms): 17 to 36 s each on 8 vCPUs (AMD EPYC, Intel Xeon).", "r²SCAN+rVV10 single point of a molecule in our DFT code, with a search for lower electronic states, 2 runs (4 to 5 atoms): 18 to 23 s each on 8 vCPUs (AMD EPYC, Intel Xeon).", "r²SCAN+rVV10 search for saddles and their ends in our DFT code, with the learned potential PET-MAD choosing the steps (148 atoms): 15,257 s on 16 vCPUs (Intel Xeon).", "rev-vdW-DF2 single point of a molecule in our DFT code, with a search for lower electronic states, 2 runs (4 to 5 atoms): 13 to 42 s each on 8 vCPUs (AMD EPYC, Intel Xeon).", "RPBE single point of a molecule in our DFT code, with a search for lower electronic states, 2 runs (4 to 5 atoms): 8 to 11 s each on 8 vCPUs (AMD EPYC, Intel Xeon).", "HSE06-D3(BJ) single point of a molecule in our DFT code, with a search for lower electronic states, 2 runs (4 to 5 atoms): 10 to 18 s each on 8 vCPUs (AMD EPYC, Intel Xeon).", "ωB97M-V single point of a molecule in our DFT code, with a search for lower electronic states, 2 runs (4 to 5 atoms): 64 to 120 s each on 8 vCPUs (AMD EPYC, Intel Xeon).", "rev-vdW-DF2 single point in our DFT code, with a search for lower electronic states (144 atoms): 167 s on 16 vCPUs (Intel Xeon).", "RPBE single point in our DFT code, with a search for lower electronic states (144 atoms): 70 s on 16 vCPUs (Intel Xeon).", "HSE06-D3(BJ) single point in our DFT code, with a search for lower electronic states (144 atoms): 17 s on one H100.", "ωB97M-V single point in our DFT code, with a search for lower electronic states (144 atoms): 36 s on one H100.", "rev-vdW-DF2 single points on 4 structures in our DFT code, with a search for lower electronic states (148 atoms): 506 s on 16 vCPUs (AMD EPYC 9755).", "RPBE single points on 4 structures in our DFT code, with a search for lower electronic states (148 atoms): 397 s on 16 vCPUs (AMD EPYC 9755).", "HSE06-D3(BJ) single points on 4 structures in our DFT code, with a search for lower electronic states (148 atoms): 63 s on one H100.", "ωB97M-V single points on 4 structures in our DFT code, with a search for lower electronic states (148 atoms): 153 s on one H100.", "r²SCAN+rVV10 force constants by finite differences in our DFT code, 5 runs (143 to 148 atoms): 530 to 2,419 s each on 16 vCPUs (AMD EPYC 9755, Intel Xeon, Intel Xeon 6975P-C).", "r²SCAN+rVV10 force constants by finite differences in our DFT code, 2 runs (4 to 5 atoms): 74 to 109 s each on 8 vCPUs (AMD EPYC, Intel Xeon).", "single points of a molecule or a capped cluster in HSE06-D3(BJ), ωB97M-V, r²SCAN+rVV10, in a triple-zeta basis, in our DFT code, 7 runs (4 to 18 atoms): 4 to 70 s each on 8 vCPUs (AMD EPYC, Intel Xeon).", "CCSD(T) of a molecule or a capped cluster in a triple-zeta basis, with MP2 in a quadruple-zeta one, in our DFT code, 7 runs (4 to 18 atoms): 4 to 1,000 s each on 8 vCPUs (AMD EPYC, Intel Xeon)."]}